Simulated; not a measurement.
{"formula": "BaMo4O8(PO4)2", "space_group": "I-42m", "property": "point defect", "of": {"defect": "interstitial H"}, "method": {"name": "r²SCAN supercell at one k-point, searched from several starting structures in PBEsol, corrected for its size, and set against HSE06's band edges", "program": "VASP 6.6.1, with our DFT code for the band edges and the permittivity, and pydefect 0.10.1 for the correction"}, "notes": ["Charges from +1 to −1 were calculated, in a supercell of 92 atoms whose images lie 10.6 Å apart. There, at one mean-value k-point, away from Γ, VASP relaxed twelve defect structures with PBEsol, and then, with r²SCAN, the best at each charge that the defect held. A relaxation stops, often at its first step in the second functional, once it is predicted to gain under 4 meV more in the first or 8 meV in the second, and that gain is counted. One that runs out of steps may have up to 50 meV left. The size correction (after Kumagai and Oba) uses a static permittivity of 7.6 to 9.0 by axis.", "The remaining notes are on the crystal's structure and ground state.", "The gap in r²SCAN is typically 20 to 30% too narrow, by our tests."], "caution": "Some of these results are doubtful; see the notes after them.", "structure": {"cell": {"a": 7.475, "c": 11.254}, "sites": [["Ba", "2a", 0, 0, 0], ["Mo", "8i", 0.1219, 0.1219, 0.3697], ["P", "4c", 0, 0.5, 0], ["O", "8i", 0.1291, 0.1291, 0.5865], ["O", "8i", 0.1411, 0.1411, 0.2211], ["O", "16j", 0.1144, 0.3744, 0.9222]], "relaxed_in": "r²SCAN", "starting_structure": "a measured one from the Crystallography Open Database"}, "values": {"host_band_gap_eV": 3.21, "stable_charges": [1, 0, -1], "transition_levels": [{"charges": "+1/0", "above_valence_band_eV": 2.06, "below_conduction_band_eV": 1.15}, {"charges": "0/-1", "above_valence_band_eV": 2.89, "below_conduction_band_eV": 0.33}], "formation_energy_with_fermi_level_at_valence_band_top_eV": {"+1": -0.52, "0": 1.55, "-1": 4.44}, "formation_energy_with_fermi_level_in_mid_gap_eV": 1.09, "growth_for_these_energies": {"favours_the_defect": "most", "chemical_potentials_from_elements_at_0_K_eV": {"H": -0.71}, "in_equilibrium_with": ["H₂ gas at 1000 K and 1 bar"]}, "unpaired_electrons": {"+1": 0, "0": 1, "-1": 0}, "capture_of_a_carrier": {"charge_before": 0, "captures": "hole", "zero_phonon_line_eV": 2.06, "relaxation_energy_eV": 0.6, "mean_phonon_energy_meV": 85, "huang_rhys_factor": 7.1, "classical_barrier_to_nonradiative_capture_eV": 0.89, "emission_peak_if_radiative_eV": 1.46, "emission_width_at_300_K_eV": 0.55}}, "ground_state": {"method": "r²SCAN", "program": "our DFT code", "energy_above_hull_meV_per_atom": 0, "magnetic_order": "none"}, "notes_on_the_results": {"notes": ["Aligned by the mean electrostatic potential, HSE06's valence-band top lies 0.63 eV below r²SCAN's, and its conduction-band bottom 0.26 eV above r²SCAN's, whose gap is 2.32 eV with the supercell's settings. Unless it is said below, a deep level stays put while those edges move, so its depth changes by that edge's shift.", "At a charge of +1, it has 1 O at 1.07 Å. At a charge of 0, with one unpaired electron and 71% of the atoms' spin on three Mo, it has 1 O at 1.06 Å. At a charge of −1, it has 1 Mo at 1.68 Å.", "At a charge of 0 the defect can capture a hole from the valence-band top, which frees 2.06 eV. The atoms then move, by 2.1 amu^½ Å in mass-weighted distance, and give 0.60 eV to phonons, so the emission peaks at 1.46 eV. Of that relaxation, 0.24 eV is the correction for the cell's size, mostly for the ions' polarisation beyond it. The motion and its forces are only those within the cell. By the forces that set off that motion, the phonons' mean energy is 85 meV, and so the Huang–Rhys factor is 7.1. That makes the band 0.53 eV wide at half its height in the cold, and 0.55 eV at 300 K. The two states' parabolas cross 0.89 eV up, which is the classical barrier to capture without light. Any error in HSE06's gap passes into these energies. Stiff modes rule the phonons' mean energy, so the Huang–Rhys factor is a lower bound. The hole is taken from its band's edge, though by this method it first traps itself in this crystal, by 0.81 eV, which would lower the zero-phonon line by as much. In our tests in GaN, this method's emission peaks were 0.15 to 0.9 eV too low.", "H₂ is taken as no richer than at 1000 K and 1 bar, and all else is at 0 K. Steam and hydrogen's other gaseous compounds are counted only as solids at 0 K, so in a crystal that hydrogen reduces easily the true formation energy is higher. With the Fermi level less than 0.52 eV above the valence-band top its energy is below zero, so it would form until it had pushed the Fermi level back.", "By this method, the last electron at a charge of −1 is bound hardly more deeply, if at all, than one that traps itself in the perfect crystal, which gains 0.57 eV with its self-interaction avoided. So it may belong or pass to the host, and that charge may not be stable. Only its likeliest places were calculated, so a lower one may have been missed. Only the nearest neighbours are listed, so longer bonds may be left out. In such a compound of Mo, HSE06's gap may be too wide as well as too narrow, and the levels' depths err with it. The edges' error also passes into the formation energies of charged states, and of those with a shallow or localised carrier."], "on_the_method": {"known_error": "This sort of defect wasn't checked systematically, but donors' levels deeper than 0.1 eV were 0.4 eV from measured ones on average, and anion vacancies' 0.6 eV; formation energies were 0.5 eV off for Schottky and Frenkel pairs, nearly all in halides, and a like calculation of neutral oxygen vacancies was 0.8 eV off."}}, "run_times": {"this_property": ["Our DFT code, r²SCAN single point (23 atoms, 3×3×3 k-mesh): 10 s on 4 vCPUs (AMD EPYC).", "Our DFT code, HSE06 single point with band energies (23 atoms, 3×3×3 k-mesh, bands at 5 k-points): 2.1 min on 16 vCPUs (AMD EPYC).", "Our DFT code, r²SCAN single point with band energies (23 atoms, 75 k-points, bands at 4 k-points): 17 s on 4 vCPUs (AMD EPYC).", "Our DFT code, r²SCAN DFPT Γ-point phonons, permittivity and Born charges with their ground state (23 atoms, 75 k-points, further k-points of its own for the field's response): 71 s on 16 vCPUs (AMD EPYC).", "pydefect, finite-size charge corrections, 15 runs: 2 to 4 s each on 4 vCPUs (AMD EPYC), summing to 43 s.", "Its runs, timed or not, include those on the perfect crystal, and any on an element, but not those behind its hull of competing phases."]}}